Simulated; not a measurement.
{"formula": "Sr2LaIrO6", "space_group": "C2/m", "property": "Bader charges", "method": {"name": "r²SCAN, with Bader's analysis of the density", "program": "our DFT code", "known_error": "In our tests on over 100 crystals, our DFT code's and VASP's mean charges of an element differed by 0.01 e in the median, and by about 0.3 e at most, in perchlorates, where our DFT code's match a calculation with all the electrons."}, "notes": ["Sites are numbered by element in the order of the structure's list, and are given only where an element's atoms differ by 0.05 e or more.", "A Bader charge is not an oxidation state: in a salt it's usually smaller, and in an alloy it also counts how the atoms share the space.", "Our own script averages the atoms' charges, and gives any maximum of the density on a bond between two like atoms of a non-metal or metalloid to those atoms.", "The values leave out spin–orbit coupling.", "The remaining notes are on the crystal's structure and ground state.", "The ground state's two gaps alone don't show whether spin–orbit coupling has inverted the bands.", "The magnetic orders were compared without spin–orbit coupling, which is strong on Ir, and can change which is lowest.", "r²SCAN can choose the wrong magnetic order, or give one to a crystal that really has none."], "caution": "The crystal's structure or ground state is in some doubt; see the notes after the results.", "values": {"mean_charges_e": {"Sr": 1.62, "La": 2.07, "Ir": 2.07, "O": -1.23}, "charges_of_unlike_sites_e": {"O1": -1.19, "O2": -1.25}, "mean_basin_volumes_Å3": {"Sr": 17.4, "La": 17.8, "Ir": 11.3, "O": 14.1}}, "structure": {"cell": {"a": 10.065, "b": 5.94, "c": 6.009, "beta": 124.29}, "sites": [["Sr", "4i", 0.2428, 0, 0.7204], ["La", "2a", 0, 0, 0], ["Ir", "2d", 0, 0.5, 0.5], ["O", "4i", 0.2826, 0, 0.1847], ["O", "8j", 0.0573, 0.265, 0.3303]], "relaxed_in": "r²SCAN", "starting_structure": "a guess, made by putting other elements into a structure that a learned potential had relaxed, and scaling its cell"}, "ground_state": {"method": "r²SCAN", "program": "our DFT code", "energy_above_hull_meV_per_atom": 41, "magnetic_order": "antiferromagnetic"}, "notes_on_the_results": {"notes": ["The remaining notes are on the crystal's structure and ground state.", "Another structure of this formula, one built by analogy with a form of Sr₂CeIrO₆, in space group P2_1/c, lies 7 meV per atom below the crystal.", "Without a U, the gap in r²SCAN of a compound with moments on an open d shell can be several times too narrow.", "By the formula's charges, its Ir has four 5d electrons, and in an octahedron spin–orbit coupling usually leaves such an ion with no moment (J = 0). So the real crystal may well have no moments on Ir, and no order of them. In our tests K₂OsBr₆ and Ba₂YIrO₆ kept their moments even with the coupling, though both are really non-magnetic (Warzanowski et al., doi:10.1103/PhysRevB.108.125120, 2023; and Hammerath et al., arXiv:1707.06027, 2017)."]}, "run_times": {"this_property": ["Our DFT code, r²SCAN single point with Bader charges (20 atoms, 140 k-points, spin-polarised): 28 s on 16 vCPUs (AMD EPYC)."]}}